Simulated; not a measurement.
{"formula": "MnScSn2Te5", "space_group": "Cmc2_1", "property": "magnetic ground state among collinear orders", "method": {"name": "r²SCAN+rVV10", "program": "dft", "known_error": "On metals of V to Ni other than oxides and halides in our tests, it told rightly whether a magnet has a net moment or is an antiferromagnet in 82 of 96, made strong magnets' net moments 14% too large on average, and gave moments to 13 of 22 that have no magnetic order. Its competing phases and elements may have used any of our builds. Put on one zero, their energies agreed within 0.13 meV per atom in nine of ten, but about one magnetic run in fifty ended in another state."}, "notes": ["The moments are spins alone, and a site's is that within a sphere whose radius is about 0.4 of its atom's shortest bond.", "A label such as Te1 counts that element's sites, in the structure's order.", "The values with spin–orbit coupling rest on a further run, with no atom moved and the spins started along c. All the others leave it out.", "The polarisation is averaged over about 0.1 eV.", "Moments that are too large can reverse the polarisation's sign, as they do in iron.", "In our tests, without rVV10, r²SCAN made most magnetic metals' net moments too large, a few by over half. A weak moment can be several times too large, and even a large one may not be real."], "caution": "Some of these results are doubtful; see the notes after them.", "values": {"magnetic_order": "ferromagnetic", "kind_of_order_is_decided_in_this_method": false, "net_moment_μB_per_formula_unit": 4.37, "magnetisation_T": 0.18, "site_moments_μB": {"Mn": 4.13, "Sc": 0.04, "Te1": -0.03, "Te5": -0.04}, "spin_polarisation_at_fermi_level_percent": 41, "with_spin_orbit": {"sizes_of_spin_moments_μB": {"Mn": 4.13}, "net_spin_moment_μB_per_formula_unit": 4.4}, "without_it_on_the_same_k_points": {"sizes_of_spin_moments_μB": {"Mn": 4.13}, "net_spin_moment_μB_per_formula_unit": 4.36}, "list_of_orders": [{"order": "parallel spins", "energy_meV_per_magnetic_atom": 0}, {"order": "spins opposed in none of the Mn–Mn pairs at 4.18 Å, none at 7.61 Å and all at 9.80 Å", "energy_meV_per_magnetic_atom": 6.7}, {"order": "spins opposed in none of the Mn–Mn pairs at 4.18 Å, 1/4 at 7.61 Å and 3/4 at 9.80 Å", "energy_meV_per_magnetic_atom": 10.2}, {"order": "spins opposed in none of the Mn–Mn pairs at 4.18 Å, half at 7.61 Å and half at 9.80 Å", "energy_meV_per_magnetic_atom": 17.3}, {"order": "spins opposed in all of the Mn–Mn pairs at 4.18 Å, all at 7.61 Å and half at 9.80 Å", "energy_meV_per_magnetic_atom": 69}]}, "structure": {"cell": {"a": 4.181, "b": 19.306, "c": 13.928}, "sites": [["Mn", "4a", 0, 0.0802, 0], ["Sc", "4a", 0, 0.2987, 0.3911], ["Sn", "4a", 0, 0.3353, 0.7294], ["Sn", "4a", 0, 0.429, 0.0449], ["Te", "4a", 0, 0.0006, 0.1559], ["Te", "4a", 0, 0.1491, 0.3785], ["Te", "4a", 0, 0.1863, 0.7472], ["Te", "4a", 0, 0.2139, 0.0395], ["Te", "4a", 0, 0.4595, 0.3909]], "relaxed_in": "r²SCAN+rVV10", "starting_structure": "a calculated one from the Alexandria database"}, "ground_state": {"method": "r²SCAN+rVV10", "program": "dft", "energy_above_hull_meV_per_atom": 73}, "notes_on_the_results": {"notes": ["By their coarse meshes of k-points, the list's energies can be several meV off.", "The magnetic order is undecided, since the lowest states are too close to rank with confidence. One of them has opposed spins and no net moment, and the values are for another.", "This is the lowest state found from nine collinear starts. The list's distances and energies, per Mn, are from rougher runs with fewer k-points, on the structure relaxed from parallel spins. With the two compared states relaxed and with the full k-points, the best other state lies 3.5 meV per Mn higher. The list leaves out further states, from +28 up."]}}